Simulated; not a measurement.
{"formula": "Co3(PO4)4", "space_group": "P2_1/c", "property": "orbital make-up of the electronic states", "method": {"name": "r²SCAN+U (U = 2.3 eV on Co), with Löwdin's projections of the states", "program": "our DFT code", "known_error": "In our tests on eleven compounds of Cr to Ni, VASP's U, which acts on other orbitals than our DFT code's, gave the d states 1 to 9 points more of the valence edge, in one made the lowest empty state another band's, and moved the d states' centre up by up to 0.4 eV and the anion's p down by up to 0.6 in the five where those were compared, while another choice of orbitals often changes a share by 10 to 60% of itself."}, "notes": ["Our DFT code projects the states on free atoms' orbitals, made orthogonal by Löwdin's method, and our own script averages over energy, so counts and shares are approximate.", "A shell's centre is the mean energy of the middle 80% of its filled states, over all its element's atoms, and its marks are the means around their 10% and 90% points. Its count includes its share of the bonds, so a formally empty shell has one too.", "What a shell has below the lowest energy that is counted, as in the 2s bands of N, O and F, is left out, so its count can be short.", "Energies are from the valence-band top, and states are counted down to −12 eV. A shell may have gaps between its marks, so its centre is a mean and needn't be a level. Weight in a distant band can pull a mark far out, and the centre too.", "The U lowers the filled states of the shell that it acts on and raises the empty ones, so these figures depend on its size.", "The shares of the highest filled and the lowest empty state are means over any states that are degenerate with them. Those within 0.3 eV can differ, since a flatter band nearby can outweigh that state.", "The rest of the states lies in shells that aren't named, such as most elements' outer s, or in no orbital, as between the atoms. Most metals' empty p shells aren't projected on, so their neighbours' counts and shares take in part of that weight.", "The remaining notes are on the crystal's structure and ground state.", "In our tests on oxides, the gap in r²SCAN with a U missed measured ones by 0.5 eV on average, and was about as often too wide as too narrow.", "r²SCAN+U can choose the wrong magnetic order, or give one to a crystal that really has none."], "caution": "The crystal's structure or ground state is in some doubt; see the notes after the results.", "structure": {"cell": {"a": 8.049, "b": 5.093, "c": 15.728, "beta": 111.14}, "sites": [["Co", "2a", 0, 0, 0], ["Co", "4e", 0.3182, 0.1257, 0.2968], ["P", "4e", 0.029, 0.0152, 0.6453], ["P", "4e", 0.4294, 0.0801, 0.1195], ["O", "4e", 0.0409, 0.7432, 0.9221], ["O", "4e", 0.0596, 0.7222, 0.0941], ["O", "4e", 0.1117, 0.0344, 0.3116], ["O", "4e", 0.2057, 0.0736, 0.7213], ["O", "4e", 0.258, 0.112, 0.0394], ["O", "4e", 0.4017, 0.0135, 0.2088], ["O", "4e", 0.454, 0.1452, 0.8946], ["O", "4e", 0.4562, 0.6741, 0.8752]], "relaxed_in": "r²SCAN+U (U = 2.3 eV on Co)", "starting_structure": "a calculated one from the Alexandria database"}, "values": {"filled_shells": {"Co 3d": {"electrons_per_atom": 6.7, "centre_eV": -4.79, "lower_mark_eV": -7.7, "upper_mark_eV": -1.2}, "P 3p": {"electrons_per_atom": 1.0, "centre_eV": -4.99, "lower_mark_eV": -7.1, "upper_mark_eV": -2.2}, "O 2p": {"electrons_per_atom": 5.0, "centre_eV": -2.98, "lower_mark_eV": -6.9, "upper_mark_eV": -0.6}}, "shares_within_0.3_eV_of_the_valence_band_top_percent": {"O 2p": 90, "Co 3d": 8, "the rest": 2}, "shares_within_0.3_eV_of_the_conduction_band_bottom_percent": {"O 2p": 90, "Co 3d": 9, "the rest": 1}, "shares_of_the_highest_filled_state_percent": {"O 2p": 93, "Co 3d": 5, "the rest": 2}, "shares_of_the_lowest_empty_state_percent": {"O 2p": 95, "Co 3d": 4, "the rest": 1}}, "ground_state": {"method": "r²SCAN+U", "program": "our DFT code", "energy_above_hull_meV_per_atom": 183, "magnetic_order": "antiferromagnetic", "kind_of_order_is_decided_in_this_method": false}, "notes_on_the_results": {"notes": ["The remaining notes are on the crystal's structure and ground state.", "The electrons with a U may settle in several states, and this is the lowest that a search found in this cell."]}, "run_times": {"this_property": ["Our DFT code, r²SCAN+U single point with density of states (92 atoms, 54 k-points, 176-point k-mesh for the density of states, spin-polarised): 11 min on 32 vCPUs (AMD EPYC)."]}}